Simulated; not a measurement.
{"formula": "SrLaCu2O5", "space_group": "P4/mmm", "property": "altermagnetism and spin splitting", "method": {"name": "r²SCAN", "program": "dft", "known_error": "Its classing of a given order agreed with a second analysis for all 137 antiferromagnets in our tests, so it is as sure as the calculated order and structure."}, "notes": ["These values belong to the calculated collinear order, which may well not be the real one, and another order would have others.", "The remaining notes are on the crystal's structure and ground state.", "Without a U, r²SCAN can turn an insulating oxide or halide with moments into a metal.", "r²SCAN can give a metal moments that are too large, or that the real one lacks, and can choose the wrong order."], "values": {"is_altermagnet": false, "largest_spin_moment_within_a_sphere_μB": 0.63}, "structure": {"cell": {"a": 3.88, "c": 7.574}, "sites": [["Sr", "1a", 0, 0, 0], ["La", "1b", 0, 0, 0.5], ["Cu", "2h", 0.5, 0.5, 0.2565], ["O", "1c", 0.5, 0.5, 0], ["O", "4i", 0, 0.5, 0.291]], "relaxed_in": "r²SCAN", "starting_structure": "a calculated one from the Alexandria database"}, "ground_state": {"method": "r²SCAN", "program": "dft", "energy_above_hull_meV_per_atom": 52, "magnetic_order": "antiferromagnetic"}, "notes_on_the_results": {"notes": ["In the calculated order, spins are opposed in all of the Cu–Cu pairs at 3.69 Å and in 4/5 at 3.88 Å. The real crystal's pattern can be another.", "It isn't an altermagnet, since a translation takes one spin's atoms to the other's, which makes the two spins' bands the same at every k-point. None of the orders that were searched is one."]}}